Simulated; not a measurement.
{"material": "monolayer antimonene on IrO₂(110)", "family": "contacts to monolayer semiconductors", "design": {"channel": "antimonene", "contact": "IrO2", "face": null}, "system": "monolayer antimonene on IrO₂(110)", "channel": "antimonene", "contact": "IrO₂", "contact_structure": "rutile", "contact_face": "(110)", "method": "One unstrained sheet on a slab of the contact, relaxed in r²SCAN+rVV10 by our DFT code, with 0.1 eV of Gaussian smearing, from a structure that the learned potential PET-MAD had chosen and relaxed. The free sheet's HSE06 band edges, with spin–orbit shifts from r²SCAN in VASP, are placed by the electrostatic potential at the sheet's innermost atoms. The values are the cells' weighted mean.", "check_against_measurements": {"summary": "Against published spectra of 18 monolayers on clean conductors (such as those of Bruix et al.), hole barriers were 0.20 eV off (root mean square, and 0.64 at worst), and the change from one channel to another 0.13 eV off, while three monolayer transistors' electron barriers (Xing et al. and Liu et al.) were 0.16 to 0.63 eV under the calculated ones. The change from one contact to another is much less sure: in those spectra it was 0.23 eV off, no better than predicting no change (0.20), and in devices, mostly of thicker flakes that were calculated as one sheet, it was 0.34 eV off against 0.42, a gain that rests on one laboratory's series, with only 5 of 14 large calculated changes measured at half their size or more. One more measured contact gave no result, as its relaxation didn't settle. A later comparison, with one spectrum each of MoSSe, WSSe, PtTe₂, phosphorene, arsenene and PbI₂ (such as that of Sakano et al.), was worse: their hole barriers were 0.38 eV off (0.73 for phosphorene), and a change of channel 0.41 eV, against 0.73 for predicting none. Beyond those, only the dichalcogenides of Mo and W, PtSe₂, InSe and GaSe were compared. The other properties, the metallic compounds and most of the other contacts weren't.", "properties": {"electron barrier": {"bar": "missed, with an error of 0.23 eV in a change of contact in spectra, against 0.20 for predicting no change, though it met the bar in devices and, over all the spectra, for a change of channel", "least_change_taken_as_resolved": "0.45 eV"}, "hole barrier": {"bar": "missed, with an error of 0.23 eV in a change of contact in spectra, against 0.20 for predicting no change, though it met the bar in devices and, over all the spectra, for a change of channel", "least_change_taken_as_resolved": "0.45 eV"}}, "failed": {"a barrier's change between two contacts, against spectra": "an error in a change of 0.23 eV, against a bar of 0.40 and 0.20 for predicting no change, though it beat that against devices"}}, "limits": "This is an ideal, clean and static contact to an undoped sheet, unlike a metal that is evaporated straight onto one. The free sheet's edges are moved rigidly, which leaves out the contact's screening of the gap and the mixing of their states. Barriers read from transistors can be far lower. Only pure Fe, Co and Ni have spin, and no charge density wave is looked for, though a contact's free top layer can relax into one. The sheet can shift one thin slab's work function by up to about 0.3 eV.", "caution": "Some of these results are doubtful; see the notes after them.", "definitions": "The electron barrier is the sheet's conduction edge less the Fermi level, and the hole barrier the Fermi level less its valence edge. The spacing is between the two facing planes of atoms. The work of separation parts the two without letting either relax.", "free_sheet": {"structure": "buckled honeycomb", "lattice_A": [4.071, 4.071], "ionisation_energy_eV": 4.9, "electron_affinity_eV": 3.431}, "values": {"electron_barrier_eV": 0.823, "hole_barrier_eV": 0.646, "work_function_of_slab_underside_eV": 5.982, "vacuum_level_change_on_adding_sheet_eV": -1.749, "rigid_work_of_separation_J_per_m2": 2.449, "spacing_between_outer_planes_A": 1.489}, "cells": [{"contact_thickness": "9 planes", "contact_strains": [0.0095, -0.0219], "area_A2": 157.85, "weight": 0.5, "values": {"electron_barrier_eV": 0.828, "hole_barrier_eV": 0.641, "work_function_of_slab_underside_eV": 5.986, "vacuum_level_change_on_adding_sheet_eV": -1.748, "rigid_work_of_separation_J_per_m2": 2.471, "spacing_between_outer_planes_A": 1.485}, "largest_force_eV_per_A": 0.018, "structure_from_learned_potential": {"cell_A": [[0.0, 7.051, 0.0], [-22.388, -3.525, 0.0], [0.0, 0.0, 26.328]], "symbols": ["Sb", "Sb", "Sb", "Sb", "Sb", "Sb", "Sb", "Sb", "Sb", "Sb", "Sb", "Sb", "Sb", "Sb", "Sb", "Sb", "Sb", "Sb", "Sb", "Sb", "Sb", "Sb", "O", "O", "O", "O", "O", "O", "O", "O", "O", "O", "O", "O", "O", "O", "O", "O", "O", "O", "O", "O", "O", "O", "O", "O", "Ir", "Ir", "Ir", "Ir", "Ir", "Ir", "Ir", "Ir", "Ir", "Ir", "Ir", "Ir", "Ir", "Ir", "Ir", "Ir", "O", "O", "O", "O", "O", "O", "O", "O", "O", "O", "O", "O", "O", "O", "O", "O", "O", "O", "O", "O", "O", "O", "O", "O", "O", "O", "O", "O", "O", "O", "O", "O", "Ir", "Ir", "Ir", "Ir", "Ir", "Ir", "Ir", "Ir", "Ir", "Ir", "Ir", "Ir", "Ir", "Ir", "Ir", "Ir", "O", "O", "O", "O", "O", "O", "O", "O", "O", "O", "O", "O", "O", "O", "O", "O", "O", "O", "O", "O", "O", "O", "O", "O", "O", "O", "O", "O", "O", "O", "O", "O", "Ir", "Ir", "Ir", "Ir", "Ir", "Ir", "Ir", "Ir", "Ir", "Ir", "Ir", "Ir", "Ir", "Ir", "Ir", "Ir", "O", "O", "O", "O", "O", "O", "O", "O"], "positions_A": [[-23.717, 5.087, 17.0], [-22.078, 6.117, 19.084], [-19.988, 4.437, 17.855], [-18.008, 5.978, 19.062], [-21.343, 8.104, 17.251], [-19.479, 8.716, 19.328], [-16.125, 4.139, 17.096], [-14.212, 4.914, 19.078], [-17.786, 8.046, 17.097], [-16.085, 9.062, 19.116], [-12.265, 3.957, 17.244], [-10.215, 4.802, 19.082], [-14.08, 7.5, 17.896], [-11.785, 8.672, 18.877], [-7.964, 3.576, 17.833], [-4.62, 6.422, 18.918], [-10.223, 6.977, 17.099], [-8.248, 7.893, 18.922], [-2.798, 4.724, 17.583], [-0.749, 6.113, 18.842], [-6.69, 6.275, 17.022], [-4.256, 8.821, 17.292], [-2.859, 5.817, 15.868], [-0.071, 0.129, 15.876], [-5.652, 4.528, 15.858], [-8.361, 3.109, 15.916], [-11.124, 1.708, 15.847], [-13.986, 0.415, 15.885], [-16.757, -0.881, 15.85], [-19.646, -2.154, 15.883], [-0.56, 4.625, 14.692], [-20.13, 2.447, 14.666], [-3.337, 3.322, 14.728], [-6.134, 1.993, 14.699], [-8.898, 0.694, 14.588], [-11.745, -0.655, 14.599], [-14.509, -1.972, 14.616], [-17.346, 3.744, 14.605], [-2.3, 1.072, 14.526], [-21.863, -1.1, 14.568], [-5.056, -0.219, 14.547], [-7.883, 5.494, 14.54], [-10.644, 4.191, 14.636], [-13.476, 2.841, 14.655], [-16.244, 1.536, 14.62], [-19.085, 0.191, 14.585], [-1.402, 2.832, 14.651], [-21.016, 0.681, 14.616], [-4.213, 1.545, 14.685], [-6.977, 0.203, 14.611], [-9.812, -1.053, 14.604], [-12.579, 4.598, 14.618], [-15.407, 3.33, 14.649], [-18.192, 1.949, 14.614], [-1.406, 6.379, 14.556], [-21.012, -2.839, 14.56], [-4.216, 5.082, 14.558], [-6.987, 3.754, 14.559], [-9.786, 2.437, 14.572], [-12.58, 1.103, 14.572], [-15.388, -0.225, 14.557], [-18.193, -1.54, 14.564], [-2.799, 5.729, 13.312], [0.0, 0.0, 13.312], [-5.597, 4.407, 13.312], [-8.396, 3.085, 13.312], [-11.194, 1.763, 13.312], [-13.993, 0.441, 13.312], [-16.791, -0.881, 13.312], [-19.59, -2.203, 13.312], [-4.198, 1.542, 12.612], [-1.399, 2.864, 12.612], [-6.996, 0.22, 12.612], [-9.795, -1.102, 12.612], [-12.594, 4.627, 12.612], [-15.392, 3.305, 12.612], [-18.191, 1.983, 12.612], [-20.989, 0.661, 12.612], [-1.934, 0.434, 11.354], [-21.524, -1.769, 11.354], [-4.733, 6.163, 11.354], [-7.532, 4.841, 11.354], [-10.33, 3.519, 11.354], [-13.129, 2.197, 11.354], [-15.927, 0.875, 11.354], [-18.726, -0.447, 11.354], [-3.663, 3.972, 11.354], [-0.864, 5.294, 11.354], [-6.461, 2.65, 11.354], [-9.26, 1.328, 11.354], [-12.058, 0.006, 11.354], [-14.857, -1.316, 11.354], [-17.656, -2.638, 11.354], [-20.454, 3.091, 11.354], [-2.799, 5.729, 11.357], [0.0, 0.0, 11.357], [-5.597, 4.407, 11.357], [-8.396, 3.085, 11.357], [-11.194, 1.763, 11.357], [-13.993, 0.441, 11.357], [-16.791, -0.881, 11.357], [-19.59, -2.203, 11.357], [-2.799, 2.203, 11.357], [0.0, 3.525, 11.357], [-5.597, 0.881, 11.357], [-8.396, -0.441, 11.357], [-11.194, -1.763, 11.357], [-13.993, 3.966, 11.357], [-16.791, 2.644, 11.357], [-19.59, 1.322, 11.357], [-4.198, 1.542, 10.11], [-1.399, 2.864, 10.11], [-6.996, 0.22, 10.11], [-9.795, -1.102, 10.11], [-12.594, 4.627, 10.11], [-15.392, 3.305, 10.11], [-18.191, 1.983, 10.11], [-20.989, 0.661, 10.11], [-5.597, 4.407, 9.424], [-2.799, 5.729, 9.424], [-8.396, 3.085, 9.424], [-11.194, 1.763, 9.424], [-13.993, 0.441, 9.424], [-16.791, -0.881, 9.424], [-19.59, -2.203, 9.424], [0.0, 0.0, 9.424], [-3.334, 3.299, 8.072], [-0.535, 4.621, 8.072], [-6.132, 1.977, 8.072], [-8.931, 0.655, 8.072], [-11.729, -0.667, 8.072], [-14.528, -1.989, 8.072], [-17.326, 3.739, 8.072], [-20.125, 2.417, 8.072], [-5.062, -0.214, 8.072], [-2.263, 1.108, 8.072], [-7.86, 5.514, 8.072], [-10.659, 4.192, 8.072], [-13.458, 2.87, 8.072], [-16.256, 1.548, 8.072], [-19.055, 0.226, 8.072], [-21.853, -1.095, 8.072], [-4.198, 1.542, 8.171], [-1.399, 2.864, 8.171], [-6.996, 0.22, 8.171], [-9.795, -1.102, 8.171], [-12.594, 4.627, 8.171], [-15.392, 3.305, 8.171], [-18.191, 1.983, 8.171], [-20.989, 0.661, 8.171], [-4.198, 5.068, 8.171], [-1.399, 6.39, 8.171], [-6.996, 3.746, 8.171], [-9.795, 2.424, 8.171], [-12.594, 1.102, 8.171], [-15.392, -0.22, 8.171], [-18.191, -1.542, 8.171], [-20.989, -2.864, 8.171], [-5.597, 4.407, 7.0], [-2.799, 5.729, 7.0], [-8.396, 3.085, 7.0], [-11.194, 1.763, 7.0], [-13.993, 0.441, 7.0], [-16.791, -0.881, 7.0], [-19.59, -2.203, 7.0], [0.0, 0.0, 7.0]]}, "structure_after_dft": {"cell_A": [[0.0, 7.051, 0.0], [-22.388, -3.525, 0.0], [0.0, 0.0, 26.328]], "symbols": ["Sb", "Sb", "Sb", "Sb", "Sb", "Sb", "Sb", "Sb", "Sb", "Sb", "Sb", "Sb", "Sb", "Sb", "Sb", "Sb", "Sb", "Sb", "Sb", "Sb", "Sb", "Sb", "O", "O", "O", "O", "O", "O", "O", "O", "O", "O", "O", "O", "O", "O", "O", "O", "O", "O", "O", "O", "O", "O", "O", "O", "Ir", "Ir", "Ir", "Ir", "Ir", "Ir", "Ir", "Ir", "Ir", "Ir", "Ir", "Ir", "Ir", "Ir", "Ir", "Ir", "O", "O", "O", "O", "O", "O", "O", "O", "O", "O", "O", "O", "O", "O", "O", "O", "O", "O", "O", "O", "O", "O", "O", "O", "O", "O", "O", "O", "O", "O", "O", "O", "Ir", "Ir", "Ir", "Ir", "Ir", "Ir", "Ir", "Ir", "Ir", "Ir", "Ir", "Ir", "Ir", "Ir", "Ir", "Ir", "O", "O", "O", "O", "O", "O", "O", "O", "O", "O", "O", "O", "O", "O", "O", "O", "O", "O", "O", "O", "O", "O", "O", "O", "O", "O", "O", "O", "O", "O", "O", "O", "Ir", "Ir", "Ir", "Ir", "Ir", "Ir", "Ir", "Ir", "Ir", "Ir", "Ir", "Ir", "Ir", "Ir", "Ir", "Ir", "O", "O", "O", "O", "O", "O", "O", "O"], "positions_A": [[-23.516, 5.415, 17.025], [-21.88, 7.063, 19.706], [-20.054, 4.924, 17.892], [-17.859, 6.457, 18.922], [-21.126, 8.134, 17.195], [-19.4, 7.833, 20.937], [-16.208, 4.22, 16.954], [-14.356, 5.214, 18.868], [-18.361, 8.731, 17.267], [-18.325, 10.193, 19.652], [-12.364, 4.028, 17.263], [-10.265, 4.774, 18.984], [-14.689, 7.821, 17.661], [-12.24, 8.604, 18.741], [-7.944, 3.585, 17.779], [-4.523, 6.574, 18.854], [-10.372, 7.032, 17.103], [-8.396, 7.935, 18.865], [-2.597, 4.859, 17.626], [-0.337, 6.255, 18.829], [-6.743, 6.38, 17.108], [-4.053, 8.887, 17.266], [-2.829, 5.811, 15.859], [-0.116, 0.15, 15.874], [-5.629, 4.48, 15.831], [-8.367, 3.116, 15.877], [-11.133, 1.712, 15.844], [-13.96, 0.317, 15.852], [-16.715, -1.033, 15.908], [-19.586, -2.236, 15.895], [-0.568, 4.66, 14.619], [-20.146, 2.459, 14.599], [-3.344, 3.342, 14.642], [-6.131, 2.011, 14.659], [-8.908, 0.702, 14.599], [-11.739, -0.661, 14.563], [-14.498, -1.998, 14.573], [-17.336, 3.743, 14.554], [-2.286, 1.087, 14.519], [-21.864, -1.108, 14.555], [-5.046, -0.23, 14.573], [-7.861, 5.485, 14.563], [-10.627, 4.172, 14.639], [-13.454, 2.804, 14.647], [-16.249, 1.484, 14.657], [-19.078, 0.179, 14.627], [-1.409, 2.862, 14.636], [-21.026, 0.674, 14.619], [-4.204, 1.552, 14.668], [-6.972, 0.213, 14.646], [-9.801, -1.067, 14.636], [-12.566, 4.58, 14.647], [-15.388, 3.283, 14.659], [-18.198, 1.958, 14.641], [-1.408, 6.414, 14.55], [-21.018, -2.844, 14.572], [-4.22, 5.078, 14.564], [-6.976, 3.756, 14.558], [-9.79, 2.427, 14.565], [-12.576, 1.082, 14.565], [-15.38, -0.274, 14.552], [-18.188, -1.557, 14.568], [-2.799, 5.729, 13.325], [0.0, 0.0, 13.325], [-5.597, 4.407, 13.325], [-8.396, 3.085, 13.325], [-11.194, 1.763, 13.325], [-13.993, 0.441, 13.325], [-16.791, -0.881, 13.325], [-19.59, -2.203, 13.325], [-4.198, 1.542, 12.605], [-1.399, 2.864, 12.605], [-6.996, 0.22, 12.605], [-9.795, -1.102, 12.605], [-12.594, 4.627, 12.605], [-15.392, 3.305, 12.605], [-18.191, 1.983, 12.605], [-20.989, 0.661, 12.605], [-1.934, 0.434, 11.363], [-21.524, -1.769, 11.363], [-4.733, 6.163, 11.363], [-7.532, 4.841, 11.363], [-10.33, 3.519, 11.363], [-13.129, 2.197, 11.363], [-15.927, 0.875, 11.363], [-18.726, -0.447, 11.363], [-3.663, 3.972, 11.363], [-0.864, 5.294, 11.363], [-6.461, 2.65, 11.363], [-9.26, 1.328, 11.363], [-12.058, 0.006, 11.363], [-14.857, -1.316, 11.363], [-17.656, -2.638, 11.363], [-20.454, 3.091, 11.363], [-2.799, 5.729, 11.368], [0.0, 0.0, 11.368], [-5.597, 4.407, 11.368], [-8.396, 3.085, 11.368], [-11.194, 1.763, 11.368], [-13.993, 0.441, 11.368], [-16.791, -0.881, 11.368], [-19.59, -2.203, 11.368], [-2.799, 2.203, 11.368], [0.0, 3.525, 11.368], [-5.597, 0.881, 11.368], [-8.396, -0.441, 11.368], [-11.194, -1.763, 11.368], [-13.993, 3.966, 11.368], [-16.791, 2.644, 11.368], [-19.59, 1.322, 11.368], [-4.198, 1.542, 10.122], [-1.399, 2.864, 10.122], [-6.996, 0.22, 10.122], [-9.795, -1.102, 10.122], [-12.594, 4.627, 10.122], [-15.392, 3.305, 10.122], [-18.191, 1.983, 10.122], [-20.989, 0.661, 10.122], [-5.597, 4.407, 9.433], [-2.799, 5.729, 9.433], [-8.396, 3.085, 9.433], [-11.194, 1.763, 9.433], [-13.993, 0.441, 9.433], [-16.791, -0.881, 9.433], [-19.59, -2.203, 9.433], [0.0, 0.0, 9.433], [-3.334, 3.299, 8.126], [-0.535, 4.621, 8.126], [-6.132, 1.977, 8.126], [-8.931, 0.655, 8.126], [-11.729, -0.667, 8.126], [-14.528, -1.989, 8.126], [-17.326, 3.739, 8.126], [-20.125, 2.417, 8.126], [-5.062, -0.214, 8.126], [-2.263, 1.108, 8.126], [-7.86, 5.514, 8.126], [-10.659, 4.192, 8.126], [-13.458, 2.87, 8.126], [-16.256, 1.548, 8.126], [-19.055, 0.226, 8.126], [-21.853, -1.095, 8.126], [-4.198, 1.542, 8.197], [-1.399, 2.864, 8.197], [-6.996, 0.22, 8.197], [-9.795, -1.102, 8.197], [-12.594, 4.627, 8.197], [-15.392, 3.305, 8.197], [-18.191, 1.983, 8.197], [-20.989, 0.661, 8.197], [-4.198, 5.068, 8.197], [-1.399, 6.39, 8.197], [-6.996, 3.746, 8.197], [-9.795, 2.424, 8.197], [-12.594, 1.102, 8.197], [-15.392, -0.22, 8.197], [-18.191, -1.542, 8.197], [-20.989, -2.864, 8.197], [-5.597, 4.407, 7.011], [-2.799, 5.729, 7.011], [-8.396, 3.085, 7.011], [-11.194, 1.763, 7.011], [-13.993, 0.441, 7.011], [-16.791, -0.881, 7.011], [-19.59, -2.203, 7.011], [0.0, 0.0, 7.011]]}}, {"contact_thickness": "12 planes", "contact_strains": [0.0095, -0.0219], "area_A2": 157.85, "weight": 0.5, "values": {"electron_barrier_eV": 0.818, "hole_barrier_eV": 0.652, "work_function_of_slab_underside_eV": 5.979, "vacuum_level_change_on_adding_sheet_eV": -1.75, "rigid_work_of_separation_J_per_m2": 2.427, "spacing_between_outer_planes_A": 1.494}, "largest_force_eV_per_A": 0.033, "structure_from_learned_potential": {"cell_A": [[0.0, 7.051, 0.0], [-22.388, -3.525, 0.0], [0.0, 0.0, 29.486]], "symbols": ["Sb", "Sb", "Sb", "Sb", "Sb", "Sb", "Sb", "Sb", "Sb", "Sb", "Sb", "Sb", "Sb", "Sb", "Sb", "Sb", "Sb", "Sb", "Sb", "Sb", "Sb", "Sb", "O", "O", "O", "O", "O", "O", "O", "O", "O", "O", "O", "O", "O", "O", "O", "O", "O", "O", "O", "O", "O", "O", "O", "O", "Ir", "Ir", "Ir", "Ir", "Ir", "Ir", "Ir", "Ir", "Ir", "Ir", "Ir", "Ir", "Ir", "Ir", "Ir", "Ir", "O", "O", "O", "O", "O", "O", "O", "O", "O", "O", "O", "O", "O", "O", "O", "O", "O", "O", "O", "O", "O", "O", "O", "O", "O", "O", "O", "O", "O", "O", "O", "O", "Ir", "Ir", "Ir", "Ir", "Ir", "Ir", "Ir", "Ir", "Ir", "Ir", "Ir", "Ir", "Ir", "Ir", "Ir", "Ir", "O", "O", "O", "O", "O", "O", "O", "O", "O", "O", "O", "O", "O", "O", "O", "O", "O", "O", "O", "O", "O", "O", "O", "O", "O", "O", "O", "O", "O", "O", "O", "O", "Ir", "Ir", "Ir", "Ir", "Ir", "Ir", "Ir", "Ir", "Ir", "Ir", "Ir", "Ir", "Ir", "Ir", "Ir", "Ir", "O", "O", "O", "O", "O", "O", "O", "O", "O", "O", "O", "O", "O", "O", "O", "O", "Ir", "Ir", "Ir", "Ir", "Ir", "Ir", "Ir", "Ir", "Ir", "Ir", "Ir", "Ir", "Ir", "Ir", "Ir", "Ir", "O", "O", "O", "O", "O", "O", "O", "O", "O", "O", "O", "O", "O", "O", "O", "O", "O", "O", "O", "O", "O", "O", "O", "O"], "positions_A": [[-32.626, 3.466, 20.306], [-30.628, 4.376, 22.095], [-29.069, 2.749, 20.221], [-26.668, 5.282, 20.472], [-30.341, 7.12, 21.02], [-26.999, 9.955, 22.117], [-23.739, 5.104, 20.161], [-22.096, 6.065, 22.278], [-25.204, 8.226, 20.777], [-23.109, 9.503, 22.079], [-19.97, 4.388, 21.071], [-17.889, 5.824, 22.206], [-21.318, 8.037, 20.44], [-19.463, 8.769, 22.486], [-16.069, 4.061, 20.338], [-14.149, 4.805, 22.311], [-17.778, 7.944, 20.278], [-16.099, 8.994, 22.316], [-12.216, 3.877, 20.439], [-10.21, 4.81, 22.268], [-14.093, 7.401, 21.098], [-11.84, 8.609, 22.118], [-2.853, 5.796, 19.062], [-0.094, 0.138, 19.088], [-5.648, 4.516, 19.053], [-8.355, 3.117, 19.118], [-11.133, 1.735, 19.052], [-13.992, 0.428, 19.088], [-16.765, -0.862, 19.052], [-19.647, -2.159, 19.093], [-0.558, 4.628, 17.873], [-20.131, 2.444, 17.858], [-3.34, 3.316, 17.901], [-6.132, 1.991, 17.86], [-8.894, 0.702, 17.799], [-11.746, -0.65, 17.802], [-14.508, -1.972, 17.819], [-17.345, 3.742, 17.812], [-2.296, 1.071, 17.733], [-21.865, -1.1, 17.783], [-5.054, -0.228, 17.735], [-7.884, 5.496, 17.775], [-10.642, 4.201, 17.84], [-13.474, 2.845, 17.849], [-16.245, 1.535, 17.812], [-19.088, 0.189, 17.779], [-1.401, 2.836, 17.841], [-21.018, 0.689, 17.812], [-4.211, 1.538, 17.861], [-6.971, 0.201, 17.812], [-9.808, -1.051, 17.805], [-12.575, 4.594, 17.812], [-15.406, 3.331, 17.827], [-18.191, 1.949, 17.808], [-1.406, 6.38, 17.751], [-21.016, -2.838, 17.767], [-4.216, 5.075, 17.754], [-6.988, 3.754, 17.759], [-9.785, 2.445, 17.775], [-12.576, 1.101, 17.77], [-15.388, -0.225, 17.756], [-18.197, -1.548, 17.771], [-2.799, 5.729, 16.516], [0.0, 0.0, 16.516], [-5.597, 4.407, 16.516], [-8.396, 3.085, 16.516], [-11.194, 1.763, 16.516], [-13.993, 0.441, 16.516], [-16.791, -0.881, 16.516], [-19.59, -2.203, 16.516], [-4.198, 1.542, 15.8], [-1.399, 2.864, 15.8], [-6.996, 0.22, 15.8], [-9.795, -1.102, 15.8], [-12.594, 4.627, 15.8], [-15.392, 3.305, 15.8], [-18.191, 1.983, 15.8], [-20.989, 0.661, 15.8], [-1.934, 0.434, 14.56], [-21.524, -1.769, 14.56], [-4.733, 6.163, 14.56], [-7.532, 4.841, 14.56], [-10.33, 3.519, 14.56], [-13.129, 2.197, 14.56], [-15.927, 0.875, 14.56], [-18.726, -0.447, 14.56], [-3.663, 3.972, 14.56], [-0.864, 5.294, 14.56], [-6.461, 2.65, 14.56], [-9.26, 1.328, 14.56], [-12.058, 0.006, 14.56], [-14.857, -1.316, 14.56], [-17.656, -2.638, 14.56], [-20.454, 3.091, 14.56], [-2.799, 5.729, 14.562], [0.0, 0.0, 14.562], [-5.597, 4.407, 14.562], [-8.396, 3.085, 14.562], [-11.194, 1.763, 14.562], [-13.993, 0.441, 14.562], [-16.791, -0.881, 14.562], [-19.59, -2.203, 14.562], [-2.799, 2.203, 14.562], [0.0, 3.525, 14.562], [-5.597, 0.881, 14.562], [-8.396, -0.441, 14.562], [-11.194, -1.763, 14.562], [-13.993, 3.966, 14.562], [-16.791, 2.644, 14.562], [-19.59, 1.322, 14.562], [-4.198, 1.542, 13.309], [-1.399, 2.864, 13.309], [-6.996, 0.22, 13.309], [-9.795, -1.102, 13.309], [-12.594, 4.627, 13.309], [-15.392, 3.305, 13.309], [-18.191, 1.983, 13.309], [-20.989, 0.661, 13.309], [-5.597, 4.407, 12.608], [-2.799, 5.729, 12.608], [-8.396, 3.085, 12.608], [-11.194, 1.763, 12.608], [-13.993, 0.441, 12.608], [-16.791, -0.881, 12.608], [-19.59, -2.203, 12.608], [0.0, 0.0, 12.608], [-3.334, 3.299, 11.35], [-0.535, 4.621, 11.35], [-6.132, 1.977, 11.35], [-8.931, 0.655, 11.35], [-11.729, -0.667, 11.35], [-14.528, -1.989, 11.35], [-17.326, 3.739, 11.35], [-20.125, 2.417, 11.35], [-5.062, -0.214, 11.35], [-2.263, 1.108, 11.35], [-7.86, 5.514, 11.35], [-10.659, 4.192, 11.35], [-13.458, 2.87, 11.35], [-16.256, 1.548, 11.35], [-19.055, 0.226, 11.35], [-21.853, -1.095, 11.35], [-4.198, 1.542, 11.355], [-1.399, 2.864, 11.355], [-6.996, 0.22, 11.355], [-9.795, -1.102, 11.355], [-12.594, 4.627, 11.355], [-15.392, 3.305, 11.355], [-18.191, 1.983, 11.355], [-20.989, 0.661, 11.355], [-4.198, 5.068, 11.355], [-1.399, 6.39, 11.355], [-6.996, 3.746, 11.355], [-9.795, 2.424, 11.355], [-12.594, 1.102, 11.355], [-15.392, -0.22, 11.355], [-18.191, -1.542, 11.355], [-20.989, -2.864, 11.355], [-5.597, 4.407, 10.115], [-2.799, 5.729, 10.115], [-8.396, 3.085, 10.115], [-11.194, 1.763, 10.115], [-13.993, 0.441, 10.115], [-16.791, -0.881, 10.115], [-19.59, -2.203, 10.115], [0.0, 0.0, 10.115], [-6.996, 0.22, 9.424], [-4.198, 1.542, 9.424], [-9.795, -1.102, 9.424], [-12.594, 4.627, 9.424], [-15.392, 3.305, 9.424], [-18.191, 1.983, 9.424], [-20.989, 0.661, 9.424], [-1.399, 2.864, 9.424], [-5.597, 4.407, 8.171], [-2.799, 5.729, 8.171], [-8.396, 3.085, 8.171], [-11.194, 1.763, 8.171], [-13.993, 0.441, 8.171], [-16.791, -0.881, 8.171], [-19.59, -2.203, 8.171], [0.0, 0.0, 8.171], [-5.597, 0.881, 8.171], [-2.799, 2.203, 8.171], [-8.396, -0.441, 8.171], [-11.194, -1.763, 8.171], [-13.993, 3.966, 8.171], [-16.791, 2.644, 8.171], [-19.59, 1.322, 8.171], [0.0, 3.525, 8.171], [-4.733, 6.163, 8.073], [-1.934, 0.434, 8.073], [-7.532, 4.841, 8.073], [-10.33, 3.519, 8.073], [-13.129, 2.197, 8.073], [-15.927, 0.875, 8.073], [-18.726, -0.447, 8.073], [-21.524, -1.769, 8.073], [-6.461, 2.65, 8.073], [-3.663, 3.972, 8.073], [-9.26, 1.328, 8.073], [-12.058, 0.006, 8.073], [-14.857, -1.316, 8.073], [-17.656, -2.638, 8.073], [-20.454, 3.091, 8.073], [-0.864, 5.294, 8.073], [-6.996, 0.22, 7.0], [-4.198, 1.542, 7.0], [-9.795, -1.102, 7.0], [-12.594, 4.627, 7.0], [-15.392, 3.305, 7.0], [-18.191, 1.983, 7.0], [-20.989, 0.661, 7.0], [-1.399, 2.864, 7.0]]}, "structure_after_dft": {"cell_A": [[0.0, 7.051, 0.0], [-22.388, -3.525, 0.0], [0.0, 0.0, 29.486]], "symbols": ["Sb", "Sb", "Sb", "Sb", "Sb", "Sb", "Sb", "Sb", "Sb", "Sb", "Sb", "Sb", "Sb", "Sb", "Sb", "Sb", "Sb", "Sb", "Sb", "Sb", "Sb", "Sb", "O", "O", "O", "O", "O", "O", "O", "O", "O", "O", "O", "O", "O", "O", "O", "O", "O", "O", "O", "O", "O", "O", "O", "O", "Ir", "Ir", "Ir", "Ir", "Ir", "Ir", "Ir", "Ir", "Ir", "Ir", "Ir", "Ir", "Ir", "Ir", "Ir", "Ir", "O", "O", "O", "O", "O", "O", "O", "O", "O", "O", "O", "O", "O", "O", "O", "O", "O", "O", "O", "O", "O", "O", "O", "O", "O", "O", "O", "O", "O", "O", "O", "O", "Ir", "Ir", "Ir", "Ir", "Ir", "Ir", "Ir", "Ir", "Ir", "Ir", "Ir", "Ir", "Ir", "Ir", "Ir", "Ir", "O", "O", "O", "O", "O", "O", "O", "O", "O", "O", "O", "O", "O", "O", "O", "O", "O", "O", "O", "O", "O", "O", "O", "O", "O", "O", "O", "O", "O", "O", "O", "O", "Ir", "Ir", "Ir", "Ir", "Ir", "Ir", "Ir", "Ir", "Ir", "Ir", "Ir", "Ir", "Ir", "Ir", "Ir", "Ir", "O", "O", "O", "O", "O", "O", "O", "O", "O", "O", "O", "O", "O", "O", "O", "O", "Ir", "Ir", "Ir", "Ir", "Ir", "Ir", "Ir", "Ir", "Ir", "Ir", "Ir", "Ir", "Ir", "Ir", "Ir", "Ir", "O", "O", "O", "O", "O", "O", "O", "O", "O", "O", "O", "O", "O", "O", "O", "O", "O", "O", "O", "O", "O", "O", "O", "O"], "positions_A": [[-32.753, 3.499, 20.275], [-30.787, 4.426, 22.038], [-29.152, 2.874, 20.278], [-26.491, 5.381, 20.425], [-30.33, 7.114, 20.941], [-26.913, 10.108, 22.007], [-23.573, 5.479, 20.214], [-21.879, 7.075, 22.87], [-24.967, 8.395, 20.795], [-22.7, 9.804, 21.96], [-20.041, 4.912, 21.061], [-17.852, 6.452, 22.103], [-21.12, 8.122, 20.352], [-19.399, 7.843, 24.102], [-16.21, 4.218, 20.117], [-14.353, 5.207, 22.028], [-18.356, 8.703, 20.422], [-18.309, 10.18, 22.792], [-12.362, 4.02, 20.423], [-10.265, 4.767, 22.145], [-14.688, 7.813, 20.826], [-12.241, 8.598, 21.903], [-2.822, 5.799, 19.018], [-0.102, 0.138, 19.025], [-5.624, 4.471, 18.987], [-8.367, 3.117, 19.035], [-11.135, 1.713, 19.004], [-13.961, 0.318, 19.01], [-16.714, -1.034, 19.066], [-19.586, -2.236, 19.054], [-0.567, 4.657, 17.775], [-20.145, 2.456, 17.758], [-3.346, 3.338, 17.798], [-6.132, 2.008, 17.812], [-8.908, 0.701, 17.758], [-11.738, -0.662, 17.724], [-14.498, -1.999, 17.733], [-17.336, 3.741, 17.713], [-2.287, 1.083, 17.688], [-21.867, -1.112, 17.719], [-5.047, -0.233, 17.734], [-7.861, 5.486, 17.721], [-10.629, 4.173, 17.797], [-13.455, 2.805, 17.805], [-16.25, 1.484, 17.814], [-19.078, 0.177, 17.783], [-1.412, 2.859, 17.795], [-21.026, 0.67, 17.774], [-4.206, 1.548, 17.826], [-6.973, 0.21, 17.803], [-9.801, -1.067, 17.795], [-12.567, 4.58, 17.804], [-15.389, 3.282, 17.816], [-18.198, 1.956, 17.797], [-1.404, 6.412, 17.715], [-21.019, -2.848, 17.736], [-4.219, 5.075, 17.725], [-6.976, 3.755, 17.719], [-9.791, 2.427, 17.727], [-12.575, 1.082, 17.727], [-15.38, -0.273, 17.713], [-18.187, -1.558, 17.729], [-2.799, 5.729, 16.49], [0.0, 0.0, 16.49], [-5.597, 4.407, 16.49], [-8.396, 3.085, 16.49], [-11.194, 1.763, 16.49], [-13.993, 0.441, 16.49], [-16.791, -0.881, 16.49], [-19.59, -2.203, 16.49], [-4.198, 1.542, 15.765], [-1.399, 2.864, 15.765], [-6.996, 0.22, 15.765], [-9.795, -1.102, 15.765], [-12.594, 4.627, 15.765], [-15.392, 3.305, 15.765], [-18.191, 1.983, 15.765], [-20.989, 0.661, 15.765], [-1.934, 0.434, 14.54], [-21.524, -1.769, 14.54], [-4.733, 6.163, 14.54], [-7.532, 4.841, 14.54], [-10.33, 3.519, 14.54], [-13.129, 2.197, 14.54], [-15.927, 0.875, 14.54], [-18.726, -0.447, 14.54], [-3.663, 3.972, 14.54], [-0.864, 5.294, 14.54], [-6.461, 2.65, 14.54], [-9.26, 1.328, 14.54], [-12.058, 0.006, 14.54], [-14.857, -1.316, 14.54], [-17.656, -2.638, 14.54], [-20.454, 3.091, 14.54], [-2.799, 5.729, 14.542], [0.0, 0.0, 14.542], [-5.597, 4.407, 14.542], [-8.396, 3.085, 14.542], [-11.194, 1.763, 14.542], [-13.993, 0.441, 14.542], [-16.791, -0.881, 14.542], [-19.59, -2.203, 14.542], [-2.799, 2.203, 14.542], [0.0, 3.525, 14.542], [-5.597, 0.881, 14.542], [-8.396, -0.441, 14.542], [-11.194, -1.763, 14.542], [-13.993, 3.966, 14.542], [-16.791, 2.644, 14.542], [-19.59, 1.322, 14.542], [-4.198, 1.542, 13.304], [-1.399, 2.864, 13.304], [-6.996, 0.22, 13.304], [-9.795, -1.102, 13.304], [-12.594, 4.627, 13.304], [-15.392, 3.305, 13.304], [-18.191, 1.983, 13.304], [-20.989, 0.661, 13.304], [-5.597, 4.407, 12.593], [-2.799, 5.729, 12.593], [-8.396, 3.085, 12.593], [-11.194, 1.763, 12.593], [-13.993, 0.441, 12.593], [-16.791, -0.881, 12.593], [-19.59, -2.203, 12.593], [0.0, 0.0, 12.593], [-3.334, 3.299, 11.346], [-0.535, 4.621, 11.346], [-6.132, 1.977, 11.346], [-8.931, 0.655, 11.346], [-11.729, -0.667, 11.346], [-14.528, -1.989, 11.346], [-17.326, 3.739, 11.346], [-20.125, 2.417, 11.346], [-5.062, -0.214, 11.346], [-2.263, 1.108, 11.346], [-7.86, 5.514, 11.346], [-10.659, 4.192, 11.346], [-13.458, 2.87, 11.346], [-16.256, 1.548, 11.346], [-19.055, 0.226, 11.346], [-21.853, -1.095, 11.346], [-4.198, 1.542, 11.35], [-1.399, 2.864, 11.35], [-6.996, 0.22, 11.35], [-9.795, -1.102, 11.35], [-12.594, 4.627, 11.35], [-15.392, 3.305, 11.35], [-18.191, 1.983, 11.35], [-20.989, 0.661, 11.35], [-4.198, 5.068, 11.35], [-1.399, 6.39, 11.35], [-6.996, 3.746, 11.35], [-9.795, 2.424, 11.35], [-12.594, 1.102, 11.35], [-15.392, -0.22, 11.35], [-18.191, -1.542, 11.35], [-20.989, -2.864, 11.35], [-5.597, 4.407, 10.109], [-2.799, 5.729, 10.109], [-8.396, 3.085, 10.109], [-11.194, 1.763, 10.109], [-13.993, 0.441, 10.109], [-16.791, -0.881, 10.109], [-19.59, -2.203, 10.109], [0.0, 0.0, 10.109], [-6.996, 0.22, 9.416], [-4.198, 1.542, 9.416], [-9.795, -1.102, 9.416], [-12.594, 4.627, 9.416], [-15.392, 3.305, 9.416], [-18.191, 1.983, 9.416], [-20.989, 0.661, 9.416], [-1.399, 2.864, 9.416], [-5.597, 4.407, 8.181], [-2.799, 5.729, 8.181], [-8.396, 3.085, 8.181], [-11.194, 1.763, 8.181], [-13.993, 0.441, 8.181], [-16.791, -0.881, 8.181], [-19.59, -2.203, 8.181], [0.0, 0.0, 8.181], [-5.597, 0.881, 8.181], [-2.799, 2.203, 8.181], [-8.396, -0.441, 8.181], [-11.194, -1.763, 8.181], [-13.993, 3.966, 8.181], [-16.791, 2.644, 8.181], [-19.59, 1.322, 8.181], [0.0, 3.525, 8.181], [-4.733, 6.163, 8.109], [-1.934, 0.434, 8.109], [-7.532, 4.841, 8.109], [-10.33, 3.519, 8.109], [-13.129, 2.197, 8.109], [-15.927, 0.875, 8.109], [-18.726, -0.447, 8.109], [-21.524, -1.769, 8.109], [-6.461, 2.65, 8.109], [-3.663, 3.972, 8.109], [-9.26, 1.328, 8.109], [-12.058, 0.006, 8.109], [-14.857, -1.316, 8.109], [-17.656, -2.638, 8.109], [-20.454, 3.091, 8.109], [-0.864, 5.294, 8.109], [-6.996, 0.22, 6.996], [-4.198, 1.542, 6.996], [-9.795, -1.102, 6.996], [-12.594, 4.627, 6.996], [-15.392, 3.305, 6.996], [-18.191, 1.983, 6.996], [-20.989, 0.661, 6.996], [-1.399, 2.864, 6.996]]}}], "notes_on_the_results": {"notes": ["in the first cell, the atoms of the sheet's lowest plane lie from 1.09 to 2.02 Å over the contact's top plane, and the barriers are means over places that differ by up to 0.65 eV", "in the second cell, the atoms of the sheet's lowest plane lie from 1.09 to 2.04 Å over the contact's top plane, and the barriers are means over places that differ by up to 0.68 eV", "a bond in the sheet has changed by over 10%, so the barriers only say where the free sheet's edges would lie"]}, "run_times": ["starting structure from the learned potential PET-MAD, 2 runs (166 to 214 atoms): 163 to 300 s each on 16 vCPUs (AMD EPYC, Intel Xeon).", "r²SCAN+rVV10 relaxation in our DFT code, 6 runs (166 to 214 atoms): 988 to 5,763 s each on 60 vCPUs (AMD EPYC, Intel Xeon).", "r²SCAN+rVV10 single point in our DFT code, 2 runs (166 to 214 atoms): 353 to 583 s each on 60 vCPUs (AMD EPYC, Intel Xeon).", "r²SCAN+rVV10 single points on the whole and its two parts in our DFT code, 2 runs (166 to 214 atoms): 549 to 833 s each on 60 vCPUs (AMD EPYC)."]}